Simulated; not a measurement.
{"material": "amorphous SiO₂/largely crystalline HfO₂ with an oxide layer of Pm, at 3.6×10¹⁴ cations/cm²", "family": "thinner and thicker dipole layers between amorphous silica and largely crystalline hafnia", "design": {"dopant": "Pm", "codopant": null, "share": 50, "cations": 4}, "added_cations_1e14_per_cm2": {"Pm": 3.63}, "method": "Learned potentials made this structure. NEP89 quenched the two films, and PET-MAD relaxed them, and then, with every mass set to 25 u, melted the middle of the stack at 5000 K, held it at 3200 K for 4.5 ps, cooled it to 1400 K in 9 ps and then to 100 K, and relaxed it. r²SCAN in our DFT code at 500 eV (PAW, Γ point, dipole correction) then relaxed it for up to 12 steps, towards 0.12 eV/Å. Atoms tagged 0 stayed where the potentials put them, and those tagged 2 moved as one body. The undoped stacks' and crystalline oxides' values were calculated beforehand in our DFT code, with the same PAW files. A threshold shift is the vacuum step of a blank, which is the same stack with a layer of HfO₂, less this stack's. The learned potential is poor for open 4f shells, so it melted La in place of Pm, and only the DFT relaxation tells the two apart. There Pm is trivalent, with its 4f electrons held in the core, so their levels are left out of the gap. The blank's layer has as many cations as this one. What HSE06 adds to the blank is taken from a blank with eight. No cell was tested for whether bonds still join the silica to the hafnia.", "check_against_measurements": {"summary": "At these doses this method failed its check, on La, Al and Y. With 4 cations their shifts from the blank were 0.165 V off (root mean square), where predicting no shift gives 0.166, and with 12 they were 0.37 V off, against 0.29. From the stack with no layer, which wasn't the check's zero, they were 0.05 and 0.20 V off. At both doses the three came out in the measured order, and differences between them were 0.04 and 0.31 V off, against 0.26 and 0.47 for predicting none. The measured values were interpolated or scaled from other doses. The other elements, and the gap, thickness and energy, are unchecked.", "properties": {}}, "limits": "There is no silicon channel, gate metal or fixed charge, and the layer was put at the interface by hand. The potentials have no explicit long-range electrostatics. PET-MAD's energies favour large dipoles more than r²SCAN's do, so it probably exaggerates differences between layers. The slab's free faces can set its gap. The melt's height is fixed by an assumed volume for each oxide, which the added thickness mostly repeats.", "caution": "Some of these results are doubtful; see the notes after them.", "zero_of_the_shifts": "The blank only adds HfO₂ to HfO₂, which should shift nothing, yet its vacuum step lies 0.21 ± 0.05 V from that of the stack with no layer, for an unknown cause. So the zero of these shifts is unsure by about that much, and those from the blank were mostly more negative than the measured ones.", "cells": 128, "threshold_shift_V": {"mean": -0.421, "standard_error": 0.082}, "added_thickness_angstrom": {"mean": 1.314, "standard_error": 0.024}, "slab_gap_r2SCAN_plus_HSE06_opening_eV": {"mean": 4.997, "standard_error": 0.05}, "energy_per_cation_from_crystalline_oxide_eV": {"mean": -0.361, "standard_error": 0.066}, "single_cells_shifts_V": [-1.43, -0.81, 0.28, -0.6, -0.3, -0.35, -0.72, -0.32, -1.3, -0.32, -0.23, -1.17, -3.27, -0.74, -0.16, -0.1, -1.83, 0.27, -0.31, -1.02, -1.28, 0.14, -1.18, 0.7, -0.97, 0.4, 0.52, 0.08, 0.21, -0.44, -0.87, 0.37, -1.44, -0.15, -0.08, -0.2, -0.4, 0.34, -2.06, 0.04, -0.39, 0.4, 0.3, -1.34, -0.51, 0.92, -0.64, 0.09, 0.02, 1.53, -2.17, -2.03, -0.27, -0.35, -0.05, 0.49, -1.23, 0.06, -1.22, -1.73, 0.9, -0.32, 0.23, -0.84, 1.0, -0.3, -1.28, -0.24, 1.48, -0.12, -0.94, 0.02, 1.02, 0.15, -0.37, -0.12, 0.28, -0.26, -0.24, -0.53, -0.05, 0.85, 0.11, -3.98, 0.2, -1.43, -1.05, -0.24, -0.93, -1.17, 2.59, -0.38, 0.77, 2.03, 0.03, -0.27, -1.95, -1.01, -0.68, -0.6, 0.22, -0.62, -0.41, -0.62, -0.72, -1.27, -1.11, -2.28, -0.99, -1.29, -0.42, -0.62, -1.0, -1.74, -1.42, -0.03, -0.99, -1.42, -0.99, 1.31, 0.55, 0.12, 0.07, -0.66, -0.81, -0.35, -0.16, 0.24], "report": "Means over 128 cells, each ± its standard error. Learned potentials melted, quenched and relaxed them, and r²SCAN relaxed their middles further.\nThreshold shift from the blank: −0.42 ± 0.08 V. Single cells scatter by 0.93 V, with quartiles of −0.99, −0.33 and +0.09 V.\nThat is a dipole of −0.31 ± 0.06 D for each added cation, counted positive where the hafnia's side is positive.\nFrom the stack with no layer, the shift would be −0.21 ± 0.08 V. At this dose that zero came nearer the measurements, on the three elements that were compared.\nFormal ionic charges on the same atoms, with no electronic screening, would give −0.70 ± 0.32 V from the blank.\nIn 4 of the cells, HSE06 at fixed atoms moves the shift by −0.03 ± 0.01 V. That isn't included.\nNo measured shift was compared for Pm.\nPm: effective coordination number 5.1, with Pm–O bonds of 2.35 Å. Of its oxygens, 51% also bind Si and 64% Hf. Its depths have a standard deviation of 1.6 Å.\nAgainst the stack with no layer, Si–O–Si bridges change by −1.7 ± 0.2 a cell, and oxygens on just one Si by +3.5 ± 0.3. Against the blank, whose HfO₂ itself opens about two bridges, they change by −0.2 ± 0.2 and +0.4 ± 0.4.\nThickness added to the stack with no layer: +1.31 ± 0.02 Å. The melt was held 1.44 Å taller, by an assumed 39.6 Å³ for each added cation with its oxygen, so this thickness mostly repeats an input.\nGap of the whole slab: 5.00 ± 0.05 eV, against 5.13 in the blank. It is r²SCAN's mean of 3.98 eV, plus the 1.02 eV that HSE06 adds in 4 of the cells.\nIn r²SCAN the highest filled state lies 95% on O, with 32% in the two unmelted outer layers. In r²SCAN the lowest empty state lies 47% on O, 42% on Hf, 6% on Si, 6% on Pm, with 60% in the two unmelted outer layers. A state's shares are as our DFT code divides it among the atoms, and another division would give other shares.\nEnergy to take in a cation from Pm₂O₃ (space group 206, relaxed in r²SCAN in VASP): −0.36 ± 0.07 eV. It includes what the fast quench leaves in the glass.\nThe learned potential is poor for open 4f shells, so it melted La in place of Pm, and only the DFT relaxation tells the two apart. There Pm is trivalent, with its 4f electrons held in the core, so their levels are left out of the gap.\nThe blank's layer has as many cations as this one. What HSE06 adds to the blank is taken from a blank with eight. No cell was tested for whether bonds still join the silica to the hafnia.\nr²SCAN's root mean square force on the melted atoms was 0.34 eV/Å before it relaxed them. The largest force left in a cell has a median of 0.10 eV/Å, and is at most 3.51.", "notes_on_the_results": {"known_limit": "Where our DFT code holds a lanthanide's 4f shell in the core, it uses pslibrary's PAW files with an added f projector. That projector was set by agreement with VASP, so a repeat in VASP isn't wholly independent. "}, "run_times": ["melt and quench of 2 cells with the learned potential PET-MAD, 64 runs (154 atoms): 2,827 to 5,290 s each on 4 vCPUs (AMD EPYC).", "r²SCAN relaxation in our DFT code, 128 runs (154 atoms): 116 to 854 s each on 16 vCPUs (AMD EPYC, Intel Xeon).", "HSE06 single point in our DFT code, 4 runs (154 atoms): 492 to 603 s each on 16 vCPUs (AMD EPYC)."]}